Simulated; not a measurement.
{"formula": "Ga4SnSb2Se", "space_group": "I-42m", "property": "self-trapping of a carrier as a small polaron", "of": {"carrier": "electron"}, "method": {"name": "r²SCAN+rVV10 supercell at one k-point, searched from several distortions in PBEsol, with the carrier's self-interaction avoided by taking its energy from an orbital of the distorted, neutral cell and its forces from a run with a twentieth of it", "program": "VASP 6.6.1, with our DFT code for the permittivities", "known_error": "In 34 cases in oxides and halides, of which only three were free holes, it agreed with measurement on whether a carrier traps itself."}, "notes": ["A starting distortion around a single atom was calculated for Ga, and for no other element.", "The values leave out spin–orbit coupling.", "The remaining notes are on the crystal's structure and ground state.", "The ground state's two gaps alone don't show whether spin–orbit coupling has inverted the bands.", "With spin–orbit coupling a gap in r²SCAN+rVV10 is usually too narrow, unless the bands are inverted, so it needn't be nearer the real one than the gap without."], "caution": "The crystal's structure or ground state is in some doubt; see the notes after the results.", "structure": {"cell": {"a": 6.032, "c": 12.081}, "sites": [["Ga", "8i", 0.2473, 0.2473, 0.3778], ["Sn", "2a", 0, 0, 0], ["Sb", "4d", 0, 0.5, 0.25], ["Se", "2b", 0, 0, 0.5]], "relaxed_in": "r²SCAN+rVV10", "starting_structure": "a calculated one from the Alexandria database"}, "values": {"trapping_energy_eV": 0.0}, "ground_state": {"method": "r²SCAN+rVV10", "program": "our DFT code", "energy_above_hull_meV_per_atom": 47, "magnetic_order": "none"}, "notes_on_the_results": {"notes": ["The supercell has 48 atoms, and its images lie 11.3 Å apart. In that cell, at one mean-value k-point, away from Γ, VASP relaxed two starting distortions with PBEsol, in which none bound the electron, and then the likeliest of them with r²SCAN+rVV10. In r²SCAN+rVV10, at that k-point, the undistorted cell's lowest empty orbital is 58% on Ga, 16% on Sb, 14% on Sn and 12% on Se, counting only what lies within spheres about the atoms, which would miss much of it if it is s-like.", "No self-trapped electron was found. From the likeliest starting structure it spread too far to count as localised in both functionals, even when the forces that it exerts on the atoms were artificially increased. So the trapping energy is given as 0. A large polaron, wider than the cell, isn't ruled out.", "The remaining notes are on the crystal's structure and ground state.", "In r²SCAN+rVV10, a gap as narrow as this crystal's is often half the real one, or less."]}, "run_times": {"this_property": ["Our DFT code, r²SCAN single point, 2 runs (8 atoms): 7 s (75 k-points) and 12 s (200 k-points) on 4 vCPUs (AMD EPYC).", "Our DFT code, r²SCAN single point with band energies, 3 runs (8 atoms, 5×5×5 k-mesh): from 8 s (bands at 3 k-points) to 19 s (bands at 70 k-points) on 4 vCPUs (AMD EPYC), summing to 38 s.", "Our DFT code, r²SCAN DFPT permittivity and Born charges with their ground state (8 atoms, 75 k-points): 9.6 min on 4 vCPUs (AMD EPYC 9R45).", "Our DFT code, r²SCAN DFPT Γ-point phonons with their ground state (8 atoms, 75 k-points): 12 min on 16 vCPUs (AMD EPYC)."]}}